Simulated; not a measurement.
{"formula": "CdTiO3", "space_group": "Pna2_1", "property": "band gap", "method": {"name": "HSE06, without phonons or spin–orbit coupling, but for the values that name the coupling", "program": "dft", "known_error": "In our tests on 25 oxides of early transition metals to which it gave 2 to 4 eV, HSE06 missed the measured gap, mostly an edge of absorption, by 0.4 eV on average, and was usually too wide."}, "notes": ["The remaining notes are on the crystal's structure and ground state.", "A real form can lie above another if it is made at high pressure or temperature. DFT can also misrank two forms, as r²SCAN puts rutile above anatase, and hcp Co above bcc."], "caution": "The crystal's structure or ground state is in some doubt; see the notes after the results.", "values": {"band_gap_eV": 3.98, "gap_type": "direct", "valence_top_at": "Γ", "conduction_bottom_at": "Γ", "least_direct_gap_eV": 3.98, "band_gap_with_spin_orbit_eV": 3.98}, "measured": ["Measured on TiCdO3 (Pnma): band gap 2.8 eV (powder, diffuse reflectance).", "Measured on CdTiO3 (phase not stated): band gap 2.8 eV."], "structure": {"cell": {"a": 5.428, "b": 5.302, "c": 7.67}, "sites": [["Cd", "4a", 0.0396, 0.0103, 0], ["Ti", "4a", 0.0072, 0.499, 0.2517], ["O", "4a", 0.0295, 0.4071, 0.4883], ["O", "4a", 0.1926, 0.8021, 0.2872], ["O", "4a", 0.2157, 0.7951, 0.6902]], "relaxed_in": "r²SCAN", "starting_structure": "a calculated one from the Materials Project"}, "ground_state": {"method": "r²SCAN", "program": "dft", "energy_above_hull_meV_per_atom": 26, "band_gap_eV": 2.86, "magnetic_order": "none"}, "notes_on_the_results": {"notes": ["Spin–orbit coupling doesn't change the gap in r²SCAN on this structure, and so is taken not to change HSE06's.", "The remaining notes are on the crystal's structure and ground state.", "The crystal lies 26 meV per atom above another structure of this formula, one from the Materials Project in space group R-3."]}, "run_times": {"this_property": ["HSE06 single point with band energies (20 atoms, 54 k-points, bands at 7 k-points): 20 s on 16 vCPUs (AMD EPYC 9R45).", "r²SCAN+SOC single point with band energies (20 atoms, 36 k-points, with a search for the band edges over many further k-points): 82 s on 16 vCPUs (AMD EPYC).", "Together these used 27 vCPU-minutes.", "Of these, the runs added for a study of the band edges with spin–orbit coupling (methods run: r²SCAN+SOC) used 22 vCPU-minutes.", "A calculation may also rest on runs that weren't added for it."]}}